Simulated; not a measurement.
{"formula": "CaSiO3", "space_group": "P-1", "property": "electric field gradients and quadrupole couplings", "method": {"name": "r²SCAN", "program": "dft", "known_error": "In our tests on 74 crystals, 83 quadrupole couplings of various elements lay typically 10% from the measured ones, and within 25% four times in five, though small ones can be far off."}, "notes": ["The gradients are for atoms at rest. Vzz is the tensor's principal value of largest size. A coupling is the size of eQVzz/h, for the isotope's tabulated quadrupole moment Q (Stone, IAEA, INDC(NDS)-0833, 2021). A site's number counts its element's sites in the structure's order.", "The remaining notes are on the crystal's structure and ground state.", "A real form can lie above another if it is made at high pressure or temperature. DFT can also misrank two forms, as r²SCAN puts rutile above anatase, and hcp Co above bcc.", "The gap in r²SCAN is typically 20 to 30% too narrow, by our tests."], "caution": "Some of these results are doubtful; see the notes after them.", "values": {"sites": {"Ca1": {"Vzz_1e21_V_per_m2": 2.22, "asymmetry": 0.73, "isotope": "43Ca", "quadrupole_coupling_size_MHz": 2.19, "highest_NQR_line_MHz": 0.442}, "Ca2": {"Vzz_1e21_V_per_m2": 3.6, "asymmetry": 0.67, "isotope": "43Ca", "quadrupole_coupling_size_MHz": 3.55, "highest_NQR_line_MHz": 0.726}, "Ca3": {"Vzz_1e21_V_per_m2": -4.12, "asymmetry": 0.99, "isotope": "43Ca", "quadrupole_coupling_size_MHz": 4.06, "highest_NQR_line_MHz": 0.779}, "Si1": {"Vzz_1e21_V_per_m2": 3.26, "asymmetry": 0.64}, "Si2": {"Vzz_1e21_V_per_m2": -4.4, "asymmetry": 0.93}, "Si3": {"Vzz_1e21_V_per_m2": 3.17, "asymmetry": 0.42}, "O1": {"Vzz_1e21_V_per_m2": 3.87, "asymmetry": 0.39, "Vzz_axis": "towards a neighbouring Si", "isotope": "17O", "quadrupole_coupling_size_MHz": 2.4, "highest_NQR_line_MHz": 0.699}, "O2": {"Vzz_1e21_V_per_m2": 4.23, "asymmetry": 0.05, "Vzz_axis": "towards a neighbouring Si", "isotope": "17O", "quadrupole_coupling_size_MHz": 2.62, "highest_NQR_line_MHz": 0.786}, "O3": {"Vzz_1e21_V_per_m2": 7.05, "asymmetry": 0.7, "Vzz_axis": "at 26° to its shortest bond (to Si)", "isotope": "17O", "quadrupole_coupling_size_MHz": 4.36, "highest_NQR_line_MHz": 1.21}, "O4": {"Vzz_1e21_V_per_m2": 4.32, "asymmetry": 0.29, "Vzz_axis": "towards a neighbouring Si", "isotope": "17O", "quadrupole_coupling_size_MHz": 2.67, "highest_NQR_line_MHz": 0.789}, "O5": {"Vzz_1e21_V_per_m2": 6.77, "asymmetry": 0.64, "Vzz_axis": "at 27° to its shortest bond (to Si)", "isotope": "17O", "quadrupole_coupling_size_MHz": 4.19, "highest_NQR_line_MHz": 1.18}, "O6": {"Vzz_1e21_V_per_m2": 4.05, "asymmetry": 0.23, "Vzz_axis": "towards a neighbouring Si", "isotope": "17O", "quadrupole_coupling_size_MHz": 2.51, "highest_NQR_line_MHz": 0.744}, "O7": {"Vzz_1e21_V_per_m2": 4.27, "asymmetry": 0.23, "Vzz_axis": "towards a neighbouring Si", "isotope": "17O", "quadrupole_coupling_size_MHz": 2.64, "highest_NQR_line_MHz": 0.784}, "O8": {"Vzz_1e21_V_per_m2": 3.49, "asymmetry": 0.43, "Vzz_axis": "towards a neighbouring Si", "isotope": "17O", "quadrupole_coupling_size_MHz": 2.16, "highest_NQR_line_MHz": 0.626}, "O9": {"Vzz_1e21_V_per_m2": 6.95, "asymmetry": 0.8, "Vzz_axis": "at 28° to its shortest bond (to Si)", "isotope": "17O", "quadrupole_coupling_size_MHz": 4.3, "highest_NQR_line_MHz": 1.18}}}, "structure": {"cell": {"a": 6.653, "b": 6.696, "c": 9.276, "alpha": 69.73, "beta": 83.48, "gamma": 75.99}, "sites": [["Ca", "2i", 0.0741, 0.4214, 0.3354], ["Ca", "2i", 0.238, 0.2554, 0.0005], ["Ca", "2i", 0.41, 0.7677, 0.3524], ["Si", "2i", 0.0428, 0.0219, 0.6988], ["Si", "2i", 0.2704, 0.7736, 0.9845], ["Si", "2i", 0.3927, 0.661, 0.7062], ["O", "2i", 0.0431, 0.7305, 0.4035], ["O", "2i", 0.1281, 0.6001, 0.0603], ["O", "2i", 0.1364, 0.0044, 0.8628], ["O", "2i", 0.1399, 0.1106, 0.264], ["O", "2i", 0.2449, 0.9012, 0.6135], ["O", "2i", 0.2677, 0.471, 0.7431], ["O", "2i", 0.386, 0.8432, 0.0946], ["O", "2i", 0.4127, 0.3831, 0.4058], ["O", "2i", 0.4534, 0.6898, 0.8648]], "relaxed_in": "r²SCAN", "starting_structure": "a measured one from the Crystallography Open Database"}, "ground_state": {"method": "r²SCAN", "program": "dft", "energy_above_hull_meV_per_atom": 14, "magnetic_order": "none"}, "notes_on_the_results": {"notes": ["By Löwdin's projections, O3's p orbital along the axis of Vzz holds 1.60 electrons, and the two across it 1.79 each on average; O5's p orbital along the axis of Vzz holds 1.60 electrons, and the two across it 1.79 each on average; O9's p orbital along the axis of Vzz holds 1.60 electrons, and the two across it 1.78 each on average. These counts move charge from anions to cations, so they compare only between sites with like neighbours, and to about 0.03 electron. So small an imbalance says little about the gradient.", "Where the asymmetry is near 1, Vzz's sign and axis say little.", "The remaining notes are on the crystal's structure and ground state.", "The crystal lies 14 meV per atom above another structure of this formula, a measured one (COD 9005777) in space group P-1 too but with its atoms arranged differently."]}, "run_times": {"this_property": ["r²SCAN single point with electric field gradients (30 atoms, 120 k-points): 15 s on 16 vCPUs (AMD EPYC).", "r²SCAN single point (30 atoms, 120 k-points): 12 s on 16 vCPUs (AMD EPYC).", "Together these used 7.2 vCPU-minutes."]}}